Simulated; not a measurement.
{"formula": "Mo2C", "space_group": "Pbcn", "property": "electron–phonon coupling and superconductivity", "method": {"name": "Harmonic phonons and their coupling to the electrons by linear response in r²SCAN, without spin–orbit coupling, and then the isotropic Eliashberg equations, with an assumed μ* of 0.13, the conventional value (arXiv:cond-mat/9604124), which we take at the phonons' root mean square energy", "program": "dft", "known_error": "In our tests on 39 superconductors it gave 0.3 to 5.5 times the measured transition temperature, and typically 1.3 times, on 20 its λ was typically 1.5 times the value inferred from experiment, and a few metals that hardly superconduct, or don't, got transitions of up to 12 K."}, "notes": ["The mesh of phonons stands for a supercell 11 Å wide. The electrons' smearing of 0.4 eV, with which the phonons were calculated, can hide a weak charge-density wave.", "Our own script gets the gap at 0 K, which is Δ and not 2Δ, from the isotropic transition by Mitrović's fit, the coherence length from that gap, and the penetration depth from λ and the plasma energy, as means over directions for a crystal without defects."], "structure": {"cell": {"a": 4.721, "b": 6.053, "c": 5.211}, "sites": [["Mo", "8d", 0.2456, 0.1223, 0.0797], ["C", "4c", 0, 0.3778, 0.25]], "relaxed_in": "r²SCAN", "starting_structure": "a calculated one from the Materials Project"}, "values": {"electron_phonon_coupling_lambda": 0.69, "lambda_by_the_element_that_moves": {"Mo": 0.6, "C": 0.09}, "three_lowest_branches_share_of_lambda_percent": 14, "most_strongly_coupled_share_of_the_zone_that_gives_half_of_lambda_percent": 47, "superconducting_temperature_K": 6.3, "superconducting_temperature_at_other_mu_star_K": {"0.10": 8.5, "0.16": 4.5}, "superconducting_temperature_anisotropic_K": 6.5, "superconducting_temperature_by_mcmillans_formula_K": 6.9, "superconducting_temperature_by_allen_and_dynes_formula_K": 7.2, "superconducting_gap_meV": 0.98, "gap_spread_percent": 29, "london_penetration_depth_nm": 55, "coherence_length_nm": 56, "sommerfeld_coefficient_with_phonon_enhancement_mJ_per_K2_per_mol_of_formula_units": 6.4, "states_of_both_spins_at_fermi_level_per_eV_per_atom": 0.54, "plasma_energy_eV": 4.7, "root_mean_square_fermi_speed_1e6_m_per_s": 0.44, "coupling_weighted_logarithmic_mean_phonon_energy_meV": 23, "coupling_weighted_root_mean_square_phonon_energy_meV": 33, "lambda_times_mean_square_phonon_energy_meV2": 770, "phonon_energy_below_which_half_of_lambda_lies_meV": 21, "highest_phonon_energy_meV": 86}, "measured": ["The measured electron–phonon coupling is 0.51, by McMillan's formula, on a polycrystal (Li et al., arXiv:2410.15099, 2024).", "The measured superconducting critical temperature is 2.68 K, by resistivity, on a polycrystal (Li et al., arXiv:2410.15099, 2024).", "Another published value of the superconducting critical temperature is 3.2 K, by magnetisation measurements, on a powder (Shang et al., arXiv:2409.02380, 2024).", "The measured Sommerfeld coefficient is 5.62 mJ/K² per mole of formula units, at a low temperature, from the heat capacity, on a polycrystal (Li et al., arXiv:2410.15099, 2024).", "The coupling isn't measured directly. It is fitted to a tunnelling spectrum, or worked out from the critical temperature with an assumed Coulomb repulsion.", "A measured coefficient includes the enhancement of the electrons' mass by phonons and by spin fluctuations.", "Measured: Sommerfeld coefficient 2.27 mJ/(K²·mol of atoms) (alpha-Mo2C, orthorhombic, polycrystal, nominal composition Mo0.65C0.35, calorimetry).", "Measured: Sommerfeld coefficient 2.27 mJ/(K²·mol of atoms) (α-Mo2C, orthorhombic, carbon ordered, low-temperature heat capacity).", "Measured: Sommerfeld coefficient 2.27 mJ/(K²·mol of atoms) (α-Mo2C, orthorhombic, carbon ordered).", "Measured: electron–phonon coupling constant 0.51 (polycrystal, by McMillan's formula, inverted McMillan formula).", "Measured: superconducting temperature 4 K (orthorhombic)."], "ground_state": {"method": "r²SCAN", "program": "dft", "energy_above_hull_meV_per_atom": 0, "magnetic_order": "none"}, "notes_on_the_results": {"notes": ["The anisotropic transition temperature is from equations that let the gap vary over the Fermi surface, and follow the density of states away from the Fermi level. At a quarter of that temperature, the middle 90% of the states at the Fermi level have gaps of 0.86 to 1.15 meV, a spread of 29% of their mean.", "With an eighth of the points on the mesh for the Fermi surface, λ comes out 2% lower, and the transition 0.4 K lower. The full mesh's density of states is within 3% of the converged one. The phonons' own mesh wasn't refined. The phonons were calculated directly at only some of the wavevectors that would double the primitive cell, so an instability there could be missed. They are only interpolated at q = (0, 0.5, 0), q = (0, 0.5, 0.5), q = (0.5, 0.5, 0) and q = (0.5, 0.5, 0.5) in the reciprocal axes of the cell that is given."]}, "run_times": {"this_property": ["r²SCAN single point, 2 runs (12 atoms): 7 s (72 k-points) and 19 s (588 k-points) on 4 vCPUs (AMD EPYC).", "r²SCAN relaxation (12 atoms, 252 k-points, 4 steps): 8 s on 16 vCPUs (AMD EPYC).", "r²SCAN DFPT electron–phonon coupling with its ground state, Boltzmann resistivity and Eliashberg equations (12 atoms, 216 k-points, 8-point q-mesh, 4,096-point fine k- and q-mesh): 34 min on 60 vCPUs (AMD EPYC).", "Together these used 34 vCPU-hours."]}}